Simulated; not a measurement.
{"formula": "ScWN3", "space_group": "P2_1/m", "property": "point defect", "of": {"defect": "Sc on W's site"}, "method": {"name": "HSE06 supercell at one k-point, with the atoms held where r²SCAN left them after a search in PBEsol, and corrected for its size", "program": "VASP 6.6.1, with our DFT code for the band gap and the permittivities, and pydefect 0.10.1 for the correction"}, "notes": ["Charges from +3 to −3 were calculated, in a supercell of 80 atoms whose images lie 10.6 Å apart. There, at one mean-value k-point, away from Γ, VASP relaxed 26 defect structures with PBEsol, and then, with r²SCAN, the best at each charge that the defect held. A relaxation stops, often at its first step in the second functional, once it is predicted to gain under 4 meV more in the first or 8 meV in the second, and that gain is counted. One that runs out of steps may have up to 50 meV left. The size correction (after Kumagai and Oba) uses a static permittivity of 14 to 24 by axis.", "VASP then ran HSE06 on seven of the defect's structures and on the perfect cell, with the atoms held. Those are the states that were stable in r²SCAN or might become so, with any other spin that lay lowest in PBEsol but that neither of the two could hold, and the hybrid hasn't tested any other charge. The valence-band top is the perfect cell's highest level, moved by r²SCAN's step from its k-point to the true top, and the gap of 2.6 eV is HSE06's by our DFT code. These values leave out spin–orbit coupling, which hardly changes the ground state's gap.", "Where Sc has a partly filled d or f shell, its levels are less sure, since its structures and spins come from semilocal functionals, and a hybrid too can misplace such a shell.", "The remaining notes are on the crystal's structure and ground state.", "The gap in r²SCAN is typically 20 to 30% too narrow, by our tests."], "caution": "Some of these results are doubtful; see the notes after them.", "structure": {"cell": {"a": 5.319, "b": 3.466, "c": 7.907, "beta": 107.91}, "sites": [["Sc", "2e", 0.0291, 0.25, 0.3276], ["W", "2e", 0.4823, 0.25, 0.8165], ["N", "2e", 0.2062, 0.25, 0.606], ["N", "2e", 0.6291, 0.25, 0.1129], ["N", "2e", 0.783, 0.25, 0.759]], "relaxed_in": "r²SCAN", "starting_structure": "a calculated one from the Open Quantum Materials Database"}, "values": {"host_band_gap_eV": 2.58, "stable_charges": [3, 2, 1, -1, -3], "further_charges_may_be_stable": true, "transition_levels": [{"charges": "+3/+2", "above_valence_band_eV": 0.67, "below_conduction_band_eV": 1.91}, {"charges": "+2/+1", "above_valence_band_eV": 1.41, "below_conduction_band_eV": 1.18}, {"charges": "+1/-1", "above_valence_band_eV": 1.67, "below_conduction_band_eV": 0.92}, {"charges": "-1/-3", "above_valence_band_eV": 1.73, "below_conduction_band_eV": 0.85}]}, "ground_state": {"method": "r²SCAN", "program": "our DFT code", "energy_above_hull_meV_per_atom": 4, "magnetic_order": "none"}, "notes_on_the_results": {"notes": ["As the Fermi level rises through the gap, the defect's charge goes from +3 to +2, then +1, then −1, then −3. (+3/+2) lies 0.67 eV above the valence-band top and 1.91 eV below the conduction-band bottom. (+2/+1) lies 1.41 eV above the valence-band top and 1.18 eV below the conduction-band bottom. (+1/−1) lies 1.67 eV above the valence-band top and 0.92 eV below the conduction-band bottom. It takes more than one electron at once, but there the charge 0 lies 0.09 eV higher, so near that a negative U isn't shown. (−1/−3) lies 1.73 eV above the valence-band top and 0.85 eV below the conduction-band bottom. It takes more than one electron at once (negative U), and there the charge −2 lies 0.45 eV higher.", "Counting from the valence-band top, the study from r²SCAN's energies, in the same gap, has (+3/+2) at 0.77 eV; (+2/+1) at 1.33 eV; (+1/−3) at 1.60 eV.", "At a charge of −3, it has 5 N at 1.96 to 2.22 Å, where W had 5 N at 1.79 to 2.23 Å. At a charge of −1, it has 5 N at 2.05 to 2.29 Å, where W had 5 N at 1.79 to 2.23 Å, and lies 0.3 Å off the site, and 2 N atoms have moved 0.6 to 0.7 Å off their sites, and two N have formed a bond of 1.52 Å. At a charge of +1, with two unpaired electrons and 72% of the atoms' spin on two N, it has 5 N at 2.03 to 2.27 Å, where W had 5 N at 1.79 to 2.23 Å, and lies 0.3 Å off the site, and 2 N atoms have moved 1.0 to 1.3 Å off their sites, and two N have formed a bond of 1.27 Å. At a charge of +2, with one unpaired electron and 85% of the atoms' spin on two N and one Sc, it has 5 N at 2.01 to 2.34 Å, where W had 4 N at 1.79 to 1.97 Å, and lies 0.3 Å off the site, and 2 N atoms have moved 1.2 Å off their sites, and two N have formed a bond of 1.18 Å. At a charge of +3, it has 4 N at 1.98 to 2.36 Å, where W had 4 N at 1.79 to 1.97 Å (of which 1 N is now 2.54 Å away), and lies 0.4 Å off the site, and 2 N atoms have moved 1.3 to 1.4 Å off their sites, and two N have formed a bond of 1.14 Å.", "At a charge of +3, HSE06 leaves a force of 1.3 eV/Å, net of any in the perfect cell, on an atom, so that state might gain up to some tenths of an eV by relaxing.", "Each charge's spin was chosen at a k-point that splits degenerate levels, and in PBEsol unless another came close there, so a higher one may be the true one. This Sc has no valence electron left to give once the defect's charge is −3, so at −1 and +3 the further holes are on the host's atoms. Only the nearest neighbours are listed, so longer bonds may be left out.", "In r²SCAN another spin lay about as low at a charge of +1. The hybrid may not have been run with that spin, so such a charge may be more stable than it seems here.", "HSE06 often makes so wide a gap too narrow, by a few tenths of an eV or, in the widest, by over 2 eV, so levels may lie further from one edge or both than is given, and one just inside the true gap may be missed."], "on_the_method": {"known_error": "This sort of defect wasn't checked systematically, but donors' levels deeper than 0.1 eV were 0.3 eV from measured ones on average, and anion vacancies' 0.5 eV."}}, "run_times": {"this_property": ["Our DFT code, r²SCAN single point (10 atoms, 72 k-points): 7 s on 4 vCPUs (AMD EPYC).", "Our DFT code, HSE06 single point with band energies (10 atoms, 72 k-points, bands at 4 k-points): 72 s on 16 vCPUs (AMD EPYC).", "Our DFT code, r²SCAN single point with band energies (10 atoms, 150 k-points, bands at 4 k-points): 8 s on 4 vCPUs (AMD EPYC).", "Our DFT code, r²SCAN DFPT Γ-point phonons, permittivity and Born charges with their ground state (10 atoms, 120 k-points, further k-points of its own for the field's response): 31 s on 16 vCPUs (AMD EPYC).", "pydefect, finite-size charge corrections, 36 runs: 2 to 4 s each on 4 vCPUs, summing to 94 s.", "Its runs, timed or not, include those on the perfect crystal, and the semilocal search for the defect's structures."]}}